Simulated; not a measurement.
{"formula": "CsMgBr3", "space_group": "P6_3/mmc", "property": "surface energy and band edges", "of": {"face": "(1 1 -2 0)", "termination": "Br, with CsMgBr at 1.84 Å beneath it as cut"}, "method": {"name": "r²SCAN+rVV10 on a slab, with HSE06 for the band edges that are marked so", "program": "dft", "known_error": "In our tests on ten faces, ionisation energies were on average 0.4 eV off in HSE06 and 0.8 in r²SCAN, and up to 1.1 and 1.7 too low (MgO), and seven faces' affinities 0.3 and 0.4 eV off on average, and up to 0.9 and 1.2; the surface energy is untested."}, "notes": ["The band edges are the crystal's own, and leave out the face's states in the gap.", "The cut parts a slightly buckled plane of atoms, and a face that ends in the whole plane can have very different values.", "The cut breaks 19.0 Cs–Br (3.78 to 3.93 Å) bonds per nm², for the two new faces together.", "The slab is bare and stoichiometric. A learned potential (PET-OMat) chose its cut and starting positions, from which r²SCAN+rVV10 relaxed it, with its middle held. A reconstruction may have been missed.", "The remaining notes are on the crystal's structure and ground state.", "The gap of a halide in r²SCAN+rVV10 is typically 25 to 35% too narrow, by our tests."], "caution": "The crystal's structure or ground state is in some doubt; see the notes after the results.", "values": {"surface_energy_J_per_m2": 0.25, "ionisation_energy_eV": 6.93, "electron_affinity_eV": 1.96, "ionisation_energy_hse06_eV": 7.39, "electron_affinity_hse06_eV": 1.93, "gap_at_face_eV": 4.69, "filled_surface_states_above_valence_top_eV": 0.28, "tensile_surface_stress_averaged_over_directions_N_per_m": -0.1, "outer_atoms_move_out_from_slab_middle_A": {"Br": -0.04}}, "structure": {"cell": {"a": 7.551, "c": 6.447}, "sites": [["Cs", "2c", "1/3", "2/3", 0.25], ["Mg", "2a", 0, 0, 0], ["Br", "6h", 0.8379, 0.6758, 0.25]], "relaxed_in": "r²SCAN+rVV10", "starting_structure": "a calculated one from the Materials Project", "slab": {"atoms": 50, "thickness_A": 18.9, "surface_cell": {"a": 6.45, "b": 13.08, "gamma": 90.0}}}, "ground_state": {"method": "r²SCAN+rVV10", "program": "dft", "energy_above_hull_meV_per_atom": 0, "magnetic_order": "none"}, "notes_on_the_results": {"notes": ["The remaining notes are on the crystal's structure and ground state.", "Learned potentials relaxed some other structures of this formula and put them higher, and DFT didn't calculate them, so one may still be lower."]}, "run_times": {"this_property": ["The learned potential PET-OMat, first guess at the structure, which DFT may not use (10 atoms): 10 s on 4 vCPUs (AMD EPYC).", "The learned potential PET-OMat, screening and relaxations of candidate slabs, 3 runs (at most 128 atoms): from 71 s (1 face) to 5.3 min (12 faces) on 16 vCPUs, summing to 8.3 min.", "r²SCAN+rVV10 relaxation in a fixed cell (20 atoms, 9 k-points, cell with vacuum, 4 steps): 21 s on 4 vCPUs (Intel Xeon 6975P-C).", "r²SCAN+rVV10 single point, 4 runs: from 4 s (10 atoms, 48 k-points) to 24 s (20 atoms, 12 k-points, cell with vacuum) on 4 vCPUs, summing to 42 s.", "r²SCAN+rVV10 relaxation in a fixed cell, 5 runs (cell with vacuum): from 14 s (30 atoms, 9 k-points, 2 steps) to 43 s (80 atoms, 3 k-points, 4 steps) on 16 vCPUs (AMD EPYC), summing to 2.5 min.", "r²SCAN+rVV10 single point, 6 runs (cell with vacuum): from 14 s (30 atoms, 12 k-points) to 67 s (80 atoms, 8 k-points) on 16 vCPUs (AMD EPYC), summing to 3.1 min.", "r²SCAN+rVV10 single point, 2 runs (cell with vacuum): 16 s (20 atoms, 4 k-points) and 24 s (30 atoms, 2 k-points) on 4 vCPUs (AMD EPYC).", "r²SCAN+rVV10 single point with band energies, 3 runs (cell with vacuum): from 25 s (30 atoms, 12 k-points, bands at 16 k-points) to 2.0 min (80 atoms, 8 k-points, bands at 10 k-points) on 16 vCPUs (AMD EPYC), summing to 3.4 min.", "r²SCAN+rVV10 single point with band energies, 2 runs (10 atoms, bands at 1 k-point): 6 s (3×3×3 k-mesh) and 7 s (36 k-points) on 4 vCPUs (AMD EPYC).", "HSE06 single point, 4 runs: from 8 s (10 atoms, 3×3×3 k-mesh) to 81 s (50 atoms, 2 k-points, cell with vacuum) on 16 vCPUs (AMD EPYC), summing to 2.2 min.", "Together these used 5.3 vCPU-hours.", "These runs were for 3 cuts of its faces together."]}}